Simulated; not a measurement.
{"material": "amorphous SiO₂/largely crystalline HfO₂ with an oxide layer of Na", "family": "dipole layers between amorphous silica and largely crystalline hafnia", "design": {"dopant": "Na", "codopant": null, "share": 50}, "added_cations_1e14_per_cm2": {"Na": 7.26}, "method": "Learned potentials made this structure. NEP89 quenched the two films, and PET-MAD relaxed them, and then, with every mass set to 25 u, melted the middle of the stack at 5000 K, held it at 3200 K for 4.5 ps, cooled it to 1400 K in 9 ps and then to 100 K, and relaxed it. r²SCAN at 500 eV (PAW, Γ point, dipole correction) then relaxed it for up to 12 steps, towards 0.12 eV/Å. Atoms tagged 0 stayed where the potentials put them, and those tagged 2 moved as one body. The undoped stacks' and crystalline oxides' values were calculated beforehand in the DFT code, with the same PAW files. A threshold shift is the vacuum step of a blank, which is the same stack with a layer of HfO₂, less this stack's.", "check_against_measurements": "This method missed its check: for six elements, differences between mean shifts were 0.32 V off, where 0.25 was allowed and predicting no change gives 0.44. That supports a large change's direction, and not its size. The other quantities are unchecked. No measured shift was compared for Na.", "limits": "There is no silicon channel, gate metal or fixed charge, and the layer was put at the interface by hand. The potentials have no explicit long-range electrostatics. PET-MAD's energies favour large dipoles more than r²SCAN's do, so it probably exaggerates differences between layers. The slab's free faces can set its gap. The melt's height is fixed by an assumed volume for each oxide, which the added thickness mostly repeats.", "note": "This is one small glass. Its step scatters from glass to glass by 0.6 to 1.2 V, depending on the layer, so only the mean of many is a prediction. A state's shares are as the DFT code divides it among the atoms, and another division would give other shares.", "zero_of_the_shifts": "The blank only adds HfO₂ to HfO₂, which should shift nothing, yet its vacuum step lies 0.26 ± 0.05 V from that of the stack with no layer, for an unknown cause. So the zero of these shifts is unsure by about that much, and those from the blank were mostly more negative than the measured ones.", "threshold_shift_of_all_cells_V": {"mean": -1.595, "standard_error": 0.097, "cells": 127, "mean_from_the_stack_with_no_layer": -1.33}, "r2SCAN": {"vacuum_step_hafnia_less_silica_eV": 2.565, "slab_gap_eV": 1.953, "highest_filled_state_shares": {"Si": 0.0, "O": 0.95, "Hf": 0.05, "Na": 0.0}, "lowest_empty_state_shares": {"Si": 0.2, "O": 0.69, "Hf": 0.0, "Na": 0.11}, "threshold_shift_V": -4.657, "largest_force_left_eV_per_angstrom": 0.066, "dopants": {"Na": {"effective_coordination_number": 3.85, "oxygen_bond_angstrom": 2.346, "share_of_its_oxygens_on_Si": 0.33, "share_of_its_oxygens_on_Hf": 0.71}}, "Si_O_Si_bridges": 46, "oxygens_on_one_Si": 4, "O_O_bonds": 0}, "structure_from_the_learned_potentials": {"cell_angstrom": [10.5, 10.5, 28.0], "elements": "Si O Si Si Si O O O O Si O O Si O O O O O Si O O Si O O Si Si O Si O Si O O O O Si O O Si O Si O O O Si Si O Si Si Si O Si O O O Si O O O O O O O O Si O O O O O Si O O O Hf Hf Hf Hf Hf Hf O Hf O Hf O O O O O Hf Hf O O O O Hf O O O Hf O O O O O Hf O O O O Hf Hf Hf Hf O O O O O O O O Hf O Hf O O O Hf O O O O Hf O O O O Hf O Hf O O Hf O Na O Na Na O O O Na Na Na Na Na", "tags": "111101100011101111100011001001100010010001111001001111000110010000110111121221211111212122211222211112121211212212112211112112211122112222221222111111111111", "positions_angstrom": [[8.901, 8.638, 11.841], [9.318, 10.198, 11.905], [6.096, 7.767, 11.556], [2.293, 7.336, 9.432], [8.864, 7.868, 6.27], [10.171, 2.123, 11.796], [1.764, 6.157, 10.372], [5.533, 2.681, 6.608], [7.373, 4.471, 5.968], [2.384, 2.802, 8.823], [2.928, 10.418, 12.214], [9.32, 3.98, 10.251], [5.16, 4.976, 11.625], [10.433, 10.126, 8.498], [4.664, 10.064, 10.178], [8.768, 1.178, 9.731], [8.972, 8.221, 10.24], [3.289, 1.742, 9.624], [7.918, 7.449, 9.324], [9.747, 3.645, 5.319], [7.304, 3.575, 8.412], [9.928, 2.061, 5.699], [6.036, 6.249, 12.113], [1.845, 6.604, 13.065], [4.35, 5.27, 8.728], [6.373, 3.944, 7.118], [2.535, 8.655, 10.309], [0.784, 9.171, 7.486], [3.167, 4.187, 8.608], [2.043, 5.58, 11.905], [1.076, 4.259, 11.895], [6.188, 0.344, 5.589], [8.029, 0.079, 7.434], [1.421, 7.861, 8.172], [0.172, 3.382, 10.903], [2.064, 2.247, 7.36], [4.922, 0.519, 7.941], [6.074, 2.123, 11.843], [10.311, 8.581, 6.349], [8.949, 4.845, 6.1], [3.718, 6.763, 8.807], [4.179, 10.026, 14.457], [7.292, 8.573, 12.254], [8.533, 4.505, 8.964], [4.703, 1.011, 9.495], [1.906, 10.106, 6.803], [2.13, 1.106, 6.226], [8.944, 1.145, 11.355], [5.07, 1.144, 6.441], [5.334, 5.141, 7.459], [3.621, 9.396, 11.234], [4.6, 8.289, 11.925], [5.801, 1.909, 10.233], [7.895, 5.871, 9.498], [7.746, 10.481, 5.828], [3.649, 1.097, 5.643], [9.071, 6.394, 5.595], [5.224, 4.95, 10.02], [5.916, 3.693, 12.228], [9.815, 1.931, 7.328], [0.899, 1.515, 5.228], [5.057, 1.326, 12.764], [9.45, 4.824, 7.657], [9.256, 0.728, 8.267], [8.181, 7.773, 7.755], [7.981, 8.925, 5.389], [3.603, 5.008, 12.061], [7.602, 1.674, 12.082], [8.751, 1.072, 5.111], [3.686, 0.702, 13.516], [6.412, 7.852, 9.909], [1.026, 2.935, 9.623], [3.633, 6.178, 17.168], [7.037, 9.101, 22.46], [5.268, 7.505, 17.722], [8.787, 6.516, 21.361], [5.284, 1.265, 21.358], [3.489, 4.767, 18.688], [5.285, 6.514, 21.362], [0.037, 6.497, 17.358], [7.025, 4.831, 18.788], [8.956, 9.08, 18.514], [8.748, 2.336, 17.633], [5.298, 8.987, 19.111], [1.784, 10.396, 22.829], [1.717, 3.868, 18.772], [0.04, 5.108, 20.881], [1.897, 6.34, 19.207], [0.036, 9.103, 22.46], [1.785, 6.515, 21.365], [0.032, 10.357, 20.876], [1.828, 0.927, 19.266], [1.509, 7.832, 15.474], [3.534, 10.352, 20.874], [0.036, 3.851, 22.462], [7.037, 2.378, 21.07], [1.783, 2.701, 22.886], [3.857, 3.527, 17.02], [8.594, 7.438, 17.364], [1.55, 9.117, 18.316], [8.738, 3.697, 19.148], [8.787, 7.952, 22.887], [10.305, 1.015, 17.14], [5.285, 10.393, 22.831], [7.048, 10.104, 18.711], [0.037, 7.634, 21.07], [3.684, 8.675, 17.192], [6.934, 6.17, 17.211], [8.784, 10.394, 22.835], [3.528, 10.167, 18.71], [8.787, 1.266, 21.36], [3.536, 9.101, 22.459], [0.068, 10.411, 18.751], [1.785, 7.955, 22.889], [5.33, 0.991, 19.254], [10.026, 3.739, 17.007], [7.038, 10.351, 20.875], [3.535, 7.627, 21.073], [5.295, 6.228, 19.258], [6.849, 8.7, 17.136], [3.808, 0.887, 17.206], [5.299, 2.282, 17.652], [0.035, 2.385, 21.067], [0.046, 6.878, 14.387], [8.681, 6.254, 19.166], [7.037, 7.628, 21.071], [8.783, 5.143, 22.832], [1.951, 7.384, 17.386], [8.724, 1.018, 19.254], [2.724, 1.818, 14.116], [5.286, 2.701, 22.884], [3.532, 5.1, 20.879], [10.496, 4.882, 18.668], [10.255, 5.024, 14.346], [7.033, 5.102, 20.876], [3.535, 2.378, 21.071], [5.284, 5.142, 22.834], [3.534, 3.85, 22.462], [8.787, 2.702, 22.888], [1.783, 1.267, 21.356], [7.036, 3.46, 17.135], [5.286, 7.952, 22.885], [7.036, 3.849, 22.46], [1.785, 5.144, 22.841], [8.374, 4.884, 15.549], [5.294, 3.693, 19.113], [3.34, 7.941, 14.132], [1.82, 2.291, 17.294], [9.826, 7.72, 12.685], [8.914, 7.424, 15.427], [6.999, 0.948, 17.186], [0.591, 2.995, 14.05], [3.63, 3.749, 14.852], [2.358, 10.176, 15.807], [6.195, 10.045, 15.424], [5.078, 8.663, 8.236]]}, "structure_after_r2SCAN": {"cell_angstrom": [10.5, 10.5, 28.0], "elements": "Si O Si Si Si O O O O Si O O Si O O O O O Si O O Si O O Si Si O Si O Si O O O O Si O O Si O Si O O O Si Si O Si Si Si O Si O O O Si O O O O O O O O Si O O O O O Si O O O Hf Hf Hf Hf Hf Hf O Hf O Hf O O O O O Hf Hf O O O O Hf O O O Hf O O O O O Hf O O O O Hf Hf Hf Hf O O O O O O O O Hf O Hf O O O Hf O O O O Hf O O O O Hf O Hf O O Hf O Na O Na Na O O O Na Na Na Na Na", "tags": "111101100011101111100011001001100010010001111001001111000110010000110111121221211111212122211222211112121211212212112211112112211122112222221222111111111111", "positions_angstrom": [[8.924, 8.556, 11.922], [9.301, 10.135, 11.904], [6.096, 7.723, 11.572], [2.275, 7.319, 9.446], [8.864, 7.868, 6.27], [10.209, 2.048, 11.755], [1.698, 6.108, 10.303], [5.533, 2.681, 6.608], [7.373, 4.471, 5.968], [2.384, 2.802, 8.823], [2.926, 10.436, 12.233], [9.319, 3.949, 10.246], [5.138, 4.909, 11.59], [10.433, 10.126, 8.498], [4.57, 10.001, 10.136], [8.762, 1.144, 9.73], [9.011, 8.129, 10.302], [3.3, 1.751, 9.616], [7.934, 7.443, 9.346], [9.747, 3.645, 5.319], [7.304, 3.575, 8.412], [9.928, 2.061, 5.699], [6.004, 6.188, 12.078], [1.864, 6.631, 12.974], [4.35, 5.27, 8.728], [6.373, 3.944, 7.118], [2.495, 8.598, 10.379], [0.784, 9.171, 7.486], [3.167, 4.187, 8.608], [2.019, 5.559, 11.855], [1.051, 4.25, 11.869], [6.188, 0.344, 5.589], [8.029, 0.079, 7.434], [1.421, 7.861, 8.172], [0.171, 3.341, 10.909], [2.064, 2.247, 7.36], [4.922, 0.519, 7.941], [6.075, 2.029, 11.88], [10.311, 8.581, 6.349], [8.949, 4.845, 6.1], [3.718, 6.763, 8.807], [4.043, 9.915, 14.51], [7.306, 8.485, 12.279], [8.537, 4.495, 8.974], [4.683, 0.965, 9.513], [1.906, 10.106, 6.803], [2.13, 1.106, 6.226], [8.957, 1.091, 11.365], [5.07, 1.144, 6.441], [5.334, 5.141, 7.459], [3.59, 9.367, 11.283], [4.616, 8.281, 11.935], [5.817, 1.799, 10.258], [7.894, 5.862, 9.478], [7.746, 10.481, 5.828], [3.649, 1.097, 5.643], [9.071, 6.394, 5.595], [5.261, 4.907, 9.98], [5.832, 3.601, 12.202], [9.815, 1.931, 7.328], [0.899, 1.515, 5.228], [5.14, 1.134, 12.79], [9.45, 4.824, 7.657], [9.256, 0.728, 8.267], [8.181, 7.773, 7.755], [7.981, 8.925, 5.389], [3.568, 4.984, 11.916], [7.636, 1.677, 12.076], [8.751, 1.072, 5.111], [3.71, 0.658, 13.583], [6.429, 7.85, 9.919], [1.016, 2.924, 9.601], [3.841, 5.611, 17.334], [7.276, 8.566, 22.708], [5.503, 6.97, 17.95], [9.026, 5.982, 21.61], [5.524, 0.731, 21.607], [3.711, 4.262, 18.972], [5.524, 5.98, 21.611], [0.262, 5.985, 17.6], [7.262, 4.318, 19.041], [9.193, 8.561, 18.776], [8.98, 1.804, 17.864], [5.501, 8.445, 19.336], [2.023, 9.861, 23.078], [1.922, 3.377, 19.052], [0.279, 4.574, 21.13], [2.181, 5.864, 19.413], [0.275, 8.569, 22.709], [2.024, 5.981, 21.614], [0.271, 9.823, 21.125], [2.083, 0.381, 19.494], [1.69, 7.371, 15.642], [3.773, 9.818, 21.123], [0.275, 3.317, 22.711], [7.276, 1.844, 21.319], [2.022, 2.167, 23.135], [4.045, 2.967, 17.364], [8.822, 6.951, 17.628], [1.79, 8.614, 18.447], [8.995, 3.172, 19.362], [9.026, 7.418, 23.136], [10.55, 0.478, 17.378], [5.524, 9.859, 23.08], [7.279, 9.587, 18.975], [0.276, 7.099, 21.319], [3.95, 8.144, 17.322], [7.184, 5.658, 17.44], [9.023, 9.86, 23.084], [3.766, 9.635, 18.948], [9.026, 0.731, 21.609], [3.775, 8.567, 22.708], [0.311, 9.883, 19.008], [2.024, 7.421, 23.138], [5.554, 0.452, 19.5], [10.255, 3.224, 17.18], [7.277, 9.817, 21.124], [3.774, 7.093, 21.322], [5.511, 5.695, 19.48], [7.066, 8.197, 17.397], [4.119, 0.314, 17.413], [5.546, 1.788, 17.946], [0.274, 1.851, 21.316], [0.167, 6.683, 14.487], [8.911, 5.735, 19.403], [7.276, 7.094, 21.32], [9.022, 4.609, 23.081], [2.174, 6.848, 17.572], [8.97, 0.497, 19.487], [2.908, 1.905, 14.144], [5.525, 2.167, 23.133], [3.771, 4.566, 21.128], [10.711, 4.367, 18.909], [10.476, 4.822, 14.408], [7.272, 4.568, 21.125], [3.774, 1.844, 21.32], [5.523, 4.608, 23.083], [3.773, 3.315, 22.711], [9.026, 2.168, 23.137], [2.022, 0.733, 21.605], [7.262, 2.954, 17.394], [5.525, 7.418, 23.134], [7.275, 3.315, 22.709], [2.024, 4.61, 23.09], [8.734, 4.46, 15.833], [5.543, 3.177, 19.394], [3.397, 7.767, 14.233], [2.048, 1.775, 17.608], [9.809, 7.68, 12.846], [9.148, 7.064, 15.683], [7.232, 0.44, 17.46], [0.795, 2.792, 14.41], [3.646, 3.756, 15.417], [2.416, 9.708, 16.129], [5.702, 9.667, 16.044], [5.068, 8.641, 8.29]]}, "run_times": ["melt and quench of 2 cells with the learned potential PET-MAD, 64 runs (156 atoms): 2,113 to 5,849 s each on 4 vCPUs (AMD EPYC, Intel Xeon).", "r²SCAN relaxation, 127 runs (156 atoms): 108 to 734 s each on 16 vCPUs (AMD EPYC, Intel Xeon).", "HSE06 single point, 4 runs (156 atoms): 373 to 751 s each on 16 vCPUs (AMD EPYC, Intel Xeon)."]}